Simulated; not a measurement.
{"formula": "Hf2TaRu5B2", "space_group": "P4/mbm", "property": "Mössbauer parameters", "of": {"nucleus": "99Ru"}, "method": {"name": "r²SCAN", "program": "dft", "known_error": "In our tests its isomer shifts missed 11 measured ones by 0.06 mm/s on average, of a range of 1.9."}, "notes": ["The parameters are for atoms at rest. Velocities are for the γ ray of 89.4 keV. The coupling is eQVzz, for the excited level's tabulated quadrupole moment Q of +231 mb (Stone, IAEA, INDC(NDS)-0833, 2021). A site's number counts its element's sites in the structure's order.", "The isomer shift is against Ru metal, from the density at the nucleus by a straight line that is fitted to the measured shifts of 11 sites. Four of those are complex ions, which we calculated in salts of our own choice. We haven't compared this nucleus's calculated couplings with measured ones.", "Spin–orbit coupling is left out, which can move the gradients at and beside Hf and Ta. In our tests it moved some heavy elements' by next to nothing, and Bi's in Bi₂Se₃ by over half.", "Where the asymmetry is near 1, the signs and Vzz's axis say little."], "structure": {"cell": {"a": 9.412, "c": 3.083}, "sites": [["Hf", "4g", 0.1759, 0.6759, 0], ["Ta", "2a", 0, 0, 0], ["Ru", "2c", 0, 0.5, 0.5], ["Ru", "8j", 0.0704, 0.2179, 0.5], ["B", "4g", 0.3789, 0.8789, 0]], "relaxed_in": "r²SCAN", "starting_structure": "a calculated one from the Alexandria database"}, "values": {"sites": {"Ru1": {"isomer_shift_mm_per_s": -0.13, "quadrupole_coupling_mm_per_s": 0.59, "Vzz_1e21_V_per_m2": 7.58, "asymmetry": 0.88, "Vzz_axis": "along c"}, "Ru2": {"isomer_shift_mm_per_s": -0.15, "quadrupole_coupling_mm_per_s": 0.22, "Vzz_1e21_V_per_m2": 2.88, "asymmetry": 0.94, "Vzz_axis": "along c"}}, "mean_isomer_shift_mm_per_s": -0.14}, "ground_state": {"method": "r²SCAN", "program": "dft", "energy_above_hull_meV_per_atom": 0, "magnetic_order": "none"}, "notes_on_the_results": {"notes": ["By Löwdin's projections, Ru1's d orbitals hold 7.26 electrons, and dxy + dx²−y² − (dxz + dyz)/2 − dz² is +0.11, with z along the axis of Vzz; Ru2's d orbitals hold 7.30 electrons, and dxy + dx²−y² − (dxz + dyz)/2 − dz² is +0.04, with z along the axis of Vzz. These counts move charge from anions to cations, so they compare only between sites with like neighbours, and to about 0.03 electron. A positive imbalance makes Vzz more positive, but uneven p orbitals, which aren't counted, often outweigh it."]}, "run_times": {"this_property": ["r²SCAN single point with electric field gradients, 2 runs (20 atoms): 24 s (324 k-points) and 36 s (700 k-points) on 16 vCPUs (Intel Xeon).", "r²SCAN single point (20 atoms, 324 k-points): 36 s on 16 vCPUs (Intel Xeon).", "Together these used 26 vCPU-minutes."]}}